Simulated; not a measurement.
{"formula": "ZrFe3", "space_group": "R-3m", "property": "magnetic ground state among collinear orders", "method": {"name": "r²SCAN", "program": "dft", "known_error": "On metals of V to Ni other than oxides and halides in our tests, it told rightly whether a magnet has a net moment or is an antiferromagnet in 82 of 96, made strong magnets' net moments 14% too large on average, and gave moments to 13 of 22 that have no magnetic order. Its competing phases and elements may have used any of our builds. Put on one zero, their energies agreed within 0.13 meV per atom in nine of ten, but about one magnetic run in fifty ended in another state."}, "notes": ["The moments are spins alone, and a site's is that within a sphere whose radius is about 0.4 of its atom's shortest bond.", "A label such as Zr1 counts that element's sites, in the structure's order.", "Moments that are too large can reverse the polarisation's sign, as they do in iron.", "r²SCAN puts the magnetic metals Cr, Fe and Co too low in energy beside many of their compounds, so one that has been made can seem unstable, most of all where that element is among its competing phases.", "In our tests r²SCAN made most magnetic metals' net moments too large, a few by over half. A weak moment can be several times too large, and even a large one may not be real."], "caution": "Some of these results are doubtful; see the notes after them.", "structure": {"cell": {"a": 4.97, "c": 24.014}, "sites": [["Zr", "3a", 0, 0, 0], ["Zr", "6c", 0, 0, 0.1418], ["Fe", "3b", 0, 0, 0.5], ["Fe", "6c", 0, 0, 0.3329], ["Fe", "18h", 0.166, 0.834, 0.2502]], "relaxed_in": "r²SCAN", "starting_structure": "a calculated one from the Alexandria database"}, "values": {"magnetic_order": "ferrimagnetic", "kind_of_order_is_decided_in_this_method": true, "net_moment_μB_per_formula_unit": 6.0, "magnetisation_T": 1.22, "site_moments_μB": {"Zr1": -0.63, "Zr2": -0.7, "Fe1": 2.4, "Fe2": 2.63, "Fe3": 2.52}, "spin_polarisation_at_fermi_level_percent": -15, "list_of_orders": [{"order": "parallel spins on Fe1, Fe2 and Fe3 with Zr1 and Zr2 opposed", "energy_meV_per_magnetic_atom": 0}, {"order": "spins opposed in none of the Fe2–Fe3 pairs at 2.45 Å, half of the Fe1–Fe3 pairs at 2.47 Å and none of the Fe2–Fe3 pairs at 2.47 Å", "energy_meV_per_magnetic_atom": 83}, {"order": "spins opposed in none of the Fe2–Fe3 pairs at 2.45 Å, none of the Fe1–Fe3 pairs at 2.47 Å and all of the Fe2–Fe3 pairs at 2.47 Å", "energy_meV_per_magnetic_atom": 130}, {"order": "spins opposed in all of the Fe2–Fe3 pairs at 2.45 Å, none of the Fe1–Fe3 pairs at 2.47 Å and none of the Fe2–Fe3 pairs at 2.47 Å", "energy_meV_per_magnetic_atom": 147}]}, "ground_state": {"method": "r²SCAN", "program": "dft", "energy_above_hull_meV_per_atom": 21}, "notes_on_the_results": {"notes": ["By their coarse meshes of k-points, the list's energies can be several meV off.", "The polarisation is averaged over about 0.1 eV, and is negative since it favours the minority spin.", "This is the lowest state found from 21 collinear starts. The list's distances and energies, per Fe, are from rougher runs with fewer k-points, on the structure relaxed from parallel spins. With the two compared states relaxed and with the full k-points, the best other state whose large spins aren't parallel lies 79 meV per Fe higher. The list leaves out further states, from +142 up."]}}